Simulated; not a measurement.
{"formula": "EuTl3", "space_group": "P6_3/mmc", "property": "magnetic moments under pressure", "method": {"name": "r²SCAN, from cells of slightly less and more volume with the shape and atoms relaxed, at 0 K", "program": "dft", "known_error": "In our tests of r²SCAN on three strongly magnetic metals, the net moment's fall with pressure was within 12% of the measured one in two of them, but three times too small in YFe₂, and in 29 crystals whose d ln m/d ln V was 1 or more, another meta-GGA found no magnetic order in half, and typically differed by a factor of two in the rest."}, "notes": ["The values leave out spin–orbit coupling.", "The remaining notes are on the crystal's structure and ground state.", "A real form can lie above another if it is made at high pressure or temperature. DFT can also misrank two forms, as r²SCAN puts rutile above anatase, and hcp Co above bcc.", "r²SCAN puts Eu's filled 4f levels too high, which narrows the gap of a compound of divalent Eu or closes it, and its volume can be 5% too small.", "r²SCAN can choose the wrong magnetic order in a metal."], "caution": "The crystal's structure or ground state is in some doubt; see the notes after the results.", "values": {"log_moment_slope_with_log_volume": 0.09, "hydrostatic_bulk_modulus_GPa": 35.5}, "structure": {"cell": {"a": 7.062, "c": 5.314}, "sites": [["Eu", "2c", "1/3", "2/3", 0.25], ["Tl", "6h", 0.838, 0.676, 0.25]], "relaxed_in": "r²SCAN", "starting_structure": "a calculated one from the Materials Project"}, "ground_state": {"method": "r²SCAN", "program": "dft", "energy_above_hull_meV_per_atom": 8, "magnetic_order": "antiferromagnetic"}, "notes_on_the_results": {"notes": ["With 2% less and more volume (steps of 0.02 in ln V), and the shape and atoms relaxed, in the same magnetic order, the pressure changes by +0.75 and −0.67 GPa, which is a bulk modulus of 35.5 GPa. Each 1% of volume changes a by 0.49% and c by 0.03%.", "The integral of the spin density's size, which is 1.82 μB per atom, changes by −0.17% when squeezed and by +0.18% when stretched, so d ln m/d ln V is 0.09.", "The remaining notes are on the crystal's structure and ground state.", "The crystal lies 8 meV per atom above another structure of this formula, one from the Materials Project in space group Pm-3m.", "In its magnetic order, a distortion strains the crystal by up to 0.2% and shifts atoms by up to 0.01 Å, which is averaged out in the structure that is given."]}, "run_times": {"this_property": ["r²SCAN relaxation in a fixed cell, 8 runs (16 atoms, 210 k-points, spin-polarised): from 25 s (2 steps) to 48 s (3 steps) on 16 vCPUs (AMD EPYC), summing to 4.8 min."]}}